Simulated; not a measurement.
{"formula": "C11H13N5", "space_group": "P-1", "property": "refractive index and optical absorption", "method": {"name": "r²SCAN+rVV10 by independent particles, moved to HSE06's gap, without excitons, local fields, phonons or spin–orbit coupling", "program": "dft", "known_error": "In our tests on three crystals of molecules or rare-gas atoms the refractive index was 6 to 9% too high, partly because their relaxed cells are denser than the measured ones."}, "notes": ["Local fields, which are strong in a molecule or a molecular ion, would lower the index most along its bonds, and can halve the birefringence.", "The onsets rest on HSE06's gap, which is too narrow in such crystals, and leave out excitons, which lower a real edge and so take back much of that error, or reverse it. In our two tests, that gap lay 0.3 and 0.4 eV above the measured edge of absorption.", "Coordinates of k are in the reciprocal axes of the conventional cell.", "The remaining notes are on the crystal's structure and ground state.", "In a crystal of molecules, the gap in r²SCAN+rVV10 was typically 35 to 45% narrower than by G₀W₀ in our tests."], "caution": "Some of these results are doubtful; see the notes after them.", "values": {"refractive_index_at_long_wavelengths": 1.7, "electronic_permittivity": 2.89, "refractive_index_at_589_nm": 1.73, "refractive_index_at_589_nm_by_polarisation": {"at 39° from c": 1.53, "nearly perpendicular to the ac plane": 1.67, "at 45° from a": 1.96}, "birefringence_at_long_wavelengths": 0.402, "birefringence_at_589_nm": 0.434, "abbe_number": 37, "onset_of_direct_absorption_at_1_per_μm_eV": 5.26, "onset_above_band_gap_eV": 0.03, "onset_of_direct_absorption_at_10_per_μm_eV": 6.01, "direct_absorption_at_589_nm_per_μm": 0, "efficiency_of_an_ideal_solar_cell_0.5_μm_thick_by_direct_absorption_percent": 0.0}, "structure": {"cell": {"a": 8.43, "b": 8.579, "c": 8.878, "alpha": 108.96, "beta": 97.17, "gamma": 112.11}, "sites": [["C", "2i", 0.0233, 0.3468, 0.2513], ["C", "2i", 0.0638, 0.248, 0.772], ["C", "2i", 0.0745, 0.1027, 0.8316], ["C", "2i", 0.2294, 0.3214, 0.4244], ["C", "2i", 0.2376, 0.1724, 0.961], ["C", "2i", 0.3323, 0.8398, 0.6379], ["C", "2i", 0.3634, 0.6777, 0.2027], ["C", "2i", 0.374, 0.2306, 0.0676], ["C", "2i", 0.3814, 0.0076, 0.6322], ["C", "2i", 0.4114, 0.9666, 0.17], ["C", "2i", 0.465, 0.7084, 0.8049], ["H", "2i", 0.0397, 0.9511, 0.1218], ["H", "2i", 0.0609, 0.8128, 0.3257], ["H", "2i", 0.0665, -0.0138, 0.7272], ["H", "2i", 0.0668, 0.3636, 0.8729], ["H", "2i", 0.1738, 0.2982, 0.7202], ["H", "2i", 0.2193, 0.7083, 0.5645], ["H", "2i", 0.2259, 0.6285, 0.134], ["H", "2i", 0.2924, 0.9066, 0.0681], ["H", "2i", 0.3213, 0.0569, 0.555], ["H", "2i", 0.3445, 0.655, 0.8438], ["H", "2i", 0.3695, 0.6532, 0.3156], ["H", "2i", 0.4273, 0.6071, 0.1259], ["H", "2i", 0.455, 0.6009, 0.6908], ["N", "2i", 0.0738, 0.6815, 0.8715], ["N", "2i", 0.1235, 0.3925, 0.3966], ["N", "2i", 0.3297, 0.2697, 0.4681], ["N", "2i", 0.4629, 0.8597, 0.7621], ["N", "2i", 0.4588, 0.8747, 0.2476]], "relaxed_in": "r²SCAN+rVV10", "starting_structure": "a measured one from the Crystallography Open Database"}, "ground_state": {"method": "r²SCAN+rVV10", "program": "dft", "energy_above_hull_meV_per_atom": 290, "magnetic_order": "none"}, "notes_on_the_results": {"notes": ["Every transition is moved up by 0.98 eV, which makes the least direct gap 5.26 eV, as in HSE06. The band gap in HSE06 is 5.24 eV, and without phonons nothing is absorbed between the two.", "The transition across r²SCAN+rVV10's least direct gap, at the zone-boundary point k = (0, 0, 0.5), is forbidden or nearly so: its Kane energy 2|p|²/m is under 0.01 eV. The first transition at that point whose mean Kane energy is 1 eV or more lies 1.08 eV higher.", "Some polarisation reaches 1 per μm at 5.26 eV, but from 5.55 to 5.87 eV none does, and only at 5.95 eV do they all. The first polarisation lies at 37° from a and the last at 30° from c, 89° apart. In between, the strongest absorption falls back to 0.00 per μm, at 5.69 eV.", "Up to 12 eV, the mean ε₂, smoothed by 0.1 eV, has peaks of 1.7 at 6.2 eV, 4.6 at 6.9 eV, 5.3 at 7.5 eV and 1.7 at 10.1 eV.", "A weaker band lies below the main absorption, and the onset at 1 per μm may be either's.", "The remaining notes are on the crystal's structure and ground state.", "Its volume ends 6% smaller than in the measured structure from which it began. The calculation leaves out thermal and zero-point expansion."]}, "run_times": {"this_property": ["HSE06 single point with band energies (58 atoms, 18 k-points, bands at 6 k-points): 38 s on 32 vCPUs (AMD EPYC).", "r²SCAN+rVV10 single point with independent-particle optics (58 atoms, 36 k-points, 217 bands, k·p interpolation between the k-points): 42 s on 16 vCPUs (AMD EPYC).", "r²SCAN+rVV10 single point with independent-particle optics (58 atoms, 36 k-points, 1 k-point for the optics, 86 empty bands): 31 s on 16 vCPUs (AMD EPYC).", "Together these used 40 vCPU-minutes."]}}